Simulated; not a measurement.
{"formula": "ZrTe3O8", "space_group": "Ia-3", "property": "the electronic and static permittivities, Born charges and optical vibrations at Γ", "method": {"name": "the dielectric response, starting from the crystal as relaxed in r²SCAN+rVV10", "program": "our DFT code", "run_in": "r²SCAN+rVV10", "as_run": ["Our DFT code calculated the response to a field by perturbation theory in r²SCAN, and the vibrations at Γ from displacements in r²SCAN+rVV10, for the relaxed crystal."], "by_quantity": ["birefringence: r²SCAN, of the electrons alone, at long wavelengths; in size", "electronic permittivity: r²SCAN", "refractive index: r²SCAN, of the electrons alone, at long wavelengths"], "in_general": "Perturbation theory gives the electronic permittivity and, except in most magnets, the Born charges. Where it can't take the ground state's functional, another stands in. Harmonic vibrations give the ions' part. Against measurements, r²SCAN's electronic permittivity was typically 5% off (HSE06's 2%), at worst 31% high or 66% low, and the top frequency 3%. Across 120 crystals, r²SCAN's static permittivity was typically 4% off below 20, and 21% above. Our DFT code gives the electrons' response and force constants. A repeat uses VASP. Our own scripts take slopes where runs give only forces or Berry phases, impose symmetry and sum rules, find the modes, and apply Gonze and Lee's formulas."}, "notes": ["Our DFT code calculated the response to a field by perturbation theory in r²SCAN, and the vibrations at Γ from displacements in r²SCAN+rVV10, for the relaxed crystal."], "caution": "Some of these results are doubtful; see the notes after them.", "values": {"electronic_permittivity": "4.51 (in r²SCAN)", "static_permittivity": null, "refractive_index": "2.124 (in r²SCAN)", "birefringence": "0 (in r²SCAN)", "lowest_optical_vibration_at_Γ_in_cm⁻¹": -53, "highest_vibration_at_Γ_without_the_longitudinal_shift_in_cm⁻¹": 873, "highest_vibration_at_Γ_with_the_longitudinal_shift_in_cm⁻¹": 873}, "structure": {"cell": {"a": 11.238}, "sites": [["Zr", "8a", 0, 0, 0], ["Te", "24d", 0.21, 0, 0.25], ["O", "16c", 0.1684, 0.1684, 0.1684], ["O", "48e", 0.0651, 0.1368, 0.6059]], "relaxed_in": "r²SCAN+rVV10", "starting_structure": "a measured one from the Crystallography Open Database"}, "notes_on_the_results": {"notes": ["Electronic permittivity ε∞, with the ions held: 4.51. Well below the gap and above the vibrations, the mean gives a refractive index of 2.124.", "Born charges in e, as means over directions: Zr +6.11, Te +4.35 (principal values +2.90, +3.72 and +6.43), O1 −2.55 (principal values −3.34, −3.34 and −0.98), O2 −2.34 (principal values −4.08, −1.88 and −1.07).", "The static permittivity is too unsure to count as a result. A vibration at Γ is imaginary, at 53i cm⁻¹, so in r²SCAN+rVV10 the crystal would distort, unless zero-point motion or heat holds it. The ions' response holds only at a minimum. Moving the atoms along the vibration at 53i cm⁻¹ would lower the space group to Iba2 or R3, or further, depending on how its components are combined. From the electrons and the real vibrations alone, the static permittivity would be 19.3.", "Optical vibrations at Γ, without the longitudinal shift, run from 53i to 873 cm⁻¹, and number 141. Other imaginary ones lie at 53i cm⁻¹. The lowest one's kinetic energy is 85% Te, and the highest one's 95% O. With the field that a long polar wave brings, the polar vibrations reach 816 cm⁻¹ at most, so the highest frequency is still the 873 of one that isn't polar."], "on_the_method": {"caveats": ["The static permittivity is too unsure to count as a result. A vibration at Γ is imaginary, at 53i cm⁻¹, so in r²SCAN+rVV10 the crystal would distort, unless zero-point motion or heat holds it.", "Other imaginary ones lie at 53i cm⁻¹."]}}, "run_times": {"this_calculation": ["Our DFT code, r²SCAN+rVV10 finite-difference Γ-point phonons with their ground state (48 atoms, 3×3×3 k-mesh): 4.1 min on 16 vCPUs (Intel Xeon).", "Our DFT code, r²SCAN DFPT permittivity and Born charges with their ground state (48 atoms, 3×3×3 k-mesh, 3×3×3 k-mesh for the density and further k-points of its own for the field's response): 24 s on 16 vCPUs (AMD EPYC).", "Together these used 72 vCPU-minutes."]}}